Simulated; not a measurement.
{"step": "CF2* → CF* + F*", "face": "Ir(100)", "about": "Part of a network of reactions for the thermal atomic layer deposition of Ir on itself. The slab was cut from the crystal at rev-vdW-DF2's lattice (a = 3.859 Å), and is 7.7 Å thick, with its lowest 60% of atoms held. In rev-vdW-DF2 its surface energy is 22% above that of the lowest face that was tried, (111). In rev-vdW-DF2's tests of this slab with Cl, CO and an adatom, a finer k-mesh than the energies' moved an energy of adsorption by up to 0.009 eV (0.5%), a wider cell (where the site was the same) by 0.02 eV (0.9%), and more held layers by 0.06 eV (3.3%), where the percentages are of those energies' mean size. This face is as it was cut. A real clean Ir(100) takes on a denser, nearly hexagonal top layer, which many adsorbates undo, and which wasn't calculated.", "method": "Plane-wave PAW DFT in our DFT code. rev-vdW-DF2 made the structures and vibrations, from starts that learned potentials proposed, and r²SCAN+rVV10, optB88-vdW and RPBE are single points on those structures. optB88-vdW is close kin to rev-vdW-DF2, so their agreement shows little, and RPBE has no dispersion, so it binds large fragments too weakly. A star marks what is adsorbed. Each fragment is alone in its cell on a clean face, where a film that grows is crowded and rough. Energies are electronic, with no zero-point energy unless they say so. The slab is Ir80, with its lowest 48 atoms held, in a cell of 1.19 nm² by 25 Å, with a dipole correction. Its k-mesh is 2×2 shifted for structures and 3×3 shifted for energies, which are extrapolated from a Gaussian smearing of 0.2 eV. Each energy had a search for lower electronic states. rev-vdW-DF2's also tested for a magnet, and the other methods have spin only where it found one. Wavenumbers are with the slab held still, so by the reduced mass the stretch of a bond to one of its atoms is too low, by up to about half where that atom is much the lighter. Reactants and products are each at their lowest found, and apart, from runs that aren't among those timed here. Atoms count as bonded within 1.22 times the sum of their covalent radii plus 0.1 Å, and hollows of different stacking aren't told apart.", "search": "The learned potential PET-MAD began 18 scans and 40 guesses with the bonds half made, and refined the lowest, which it also tried at 24 other places. Another learned potential climbed from 32 copies of the lowest tops. DFT tried 1 of the lowest paths, and a lower one may exist. Moves between sites and conformers are taken to be faster than the step. One calculator jumped between all these structures, which is the likely cause of any warning on its trajectory's energy.", "known_errors": ["Against 15 barriers of small molecules on Ru, Rh, Ir and NiAl, derived from measurements (three are those of functionals that match molecular beams, one of them RPBE), the mean absolute error was 0.41 eV (46% of the mean size) in rev-vdW-DF2, 0.50 (55%) in r²SCAN+rVV10, 0.35 (39%) in optB88-vdW and 0.16 (18%) in RPBE. On average rev-vdW-DF2 put the 7 from the gas 0.56 eV (77%) too low, the 5 splittings on the surface 0.29 eV (31%) too low and the 3 recombinations 0.28 eV (22%) too high. In rev-vdW-DF2, 29 differences between them of over 0.2 eV (0.87 on average) were 58% off, and 86% had the right sign. So rev-vdW-DF2 missed our pass mark (0.2 eV and 25%, with differences under 50% off and 85% right in sign). RPBE met it. Trends between faces are barely tested. No measured case had a halogen, a precursor or a large ligand, or was on Mo or a silicide.", "A random 162 steps were searched again on PET-MAD alone, about three times as hard and from another seed. In rev-vdW-DF2 its top was over 0.1 eV lower (about 14% of a typical barrier) in 24, and that much higher in 11. Only 10 of the lower ones were converged saddles that lead to the products, and those were at most 0.5 eV lower.", "As a test of the program alone, VASP made r²SCAN+rVV10 single points on the same structures for 1099 steps of smaller fragments without spin. Its barriers differed from our DFT code's by a mean 0.004 eV (0.6% of their mean size), and by at most 0.03."], "outcome": "The top is a saddle that was converged on DFT's forces, with a negative curvature along its mode. DFT relaxations from its two sides gave the structures before and after it. Those could stop at 0.05 eV/Å, so either may be a shelf and no true minimum.", "top_above_the_reactants_eV": {"rev-vdW-DF2": 0.44, "r²SCAN+rVV10": 0.42, "optB88-vdW": 0.43, "RPBE": 0.53, "range": "0.11 eV, 24% of their mean size (0.02 eV without RPBE)"}, "reaction_energy_eV": {"rev-vdW-DF2": -0.64, "r²SCAN+rVV10": -0.78, "optB88-vdW": -0.62, "RPBE": -0.55, "range": "0.23 eV, 36% of their mean size (0.16 eV without RPBE)", "signs": "agree"}, "rates": {"about": "By transition-state theory, at kT/h over the highest in free energy of the top and the two sides, with no tunnelling, diffusion or count of equivalent paths. Where two fragments meet, a constant is per site, and is to be multiplied by both coverages. The adsorbate's atoms vibrate harmonically on a rigid slab, with imaginary modes and those under 50 cm⁻¹ raised to that, which understates the entropy of what is loosely bound.", "°C": [200, 300, 400], "forward": {"rev-vdW-DF2_zero_point_change_to_the_top_eV": -0.04, "rev-vdW-DF2_prefactor_over_the_top_at_300_°C_per_s": "5.0e+12", "log10_rate_constant_per_s": {"rev-vdW-DF2": [8.4, 9.2, 9.8], "r²SCAN+rVV10": [8.6, 9.4, 9.9], "optB88-vdW": [8.6, 9.3, 9.9], "RPBE": [7.4, 8.4, 9.1], "range": [1.2, 1.0, 0.8], "range_without_RPBE": [0.2, 0.2, 0.1]}}, "backward": {"rev-vdW-DF2_zero_point_change_to_the_top_eV": 0.0, "rev-vdW-DF2_prefactor_over_the_top_at_300_°C_per_s": "4.9e+12", "log10_rate_constant_per_s": {"rev-vdW-DF2": [1.1, 3.1, 4.5], "r²SCAN+rVV10": [-0.1, 2.1, 3.7], "optB88-vdW": [1.5, 3.5, 4.9], "RPBE": [1.1, 3.2, 4.6], "range": [1.6, 1.4, 1.2], "range_without_RPBE": [1.6, 1.4, 1.2]}}}, "in_rev-vdW-DF2": {"apart": {"CF2*": "C to 2 Ir", "CF*": "C to 4 Ir", "F*": "F to 2 Ir"}, "along_the_path": {"before": {"eV_against_the_top_on_the_structures_mesh": -0.43, "parting_C2–F3_Å": 1.36, "bonded": "C to 2 Ir"}, "top": {"eV_against_the_top_on_the_structures_mesh": 0.0, "parting_C2–F3_Å": 1.72, "bonded": "C to 2 Ir"}, "after": {"eV_against_the_top_on_the_structures_mesh": -0.75, "parting_C2–F3_Å": 2.94, "bonded": "C to 2 Ir; F to 2 Ir"}}, "at_the_top": {"bonds_to_the_slab_Å": {"C2–Ir(s)": [2.0, 2.0]}, "own_bonds_Å": {"F1–C2": 1.31, "C2–F3": 1.72}, "bader_charge_e": -0.54, "bader_charges_e": {"F1": -0.62, "C2": 0.63, "F3": -0.55}, "work_function_eV": {"clean": 5.81, "with_it": 5.89}, "d_band_centre_of_the_bonded_atoms_when_clean_eV": -2.02, "largest_move_of_a_slab_atom_Å": 0.09, "wavenumbers_cm-1": "313i 129 153 171 288 324 523 550 1169", "structure_Å": "F1 0.00 0.00 2.74; C2 0.00 0.43 1.50; F3 0.00 2.11 1.84; Ir(s) 1.37 0.07 0.08; Ir(s) -1.37 0.07 0.08"}}, "run_times": ["a search for a fragment's poses with the learned potential PET-MAD (83 atoms): 614 s on 16 vCPUs (Intel Xeon).", "a search for a step's saddles with the learned potential PET-MAD (83 atoms): 904 s on 16 vCPUs (AMD EPYC).", "rev-vdW-DF2 search for a saddle and its ends in our DFT code, with the learned potential PET-MAD choosing the steps (83 atoms): 495 s on 16 vCPUs (AMD EPYC).", "rev-vdW-DF2 relaxation of a slab in our DFT code (80 atoms): 58 s on 16 vCPUs (Intel Xeon).", "rev-vdW-DF2 single point on a slab in our DFT code, with a search for lower electronic states, 3 runs (80 to 83 atoms): 29 to 641 s each on 16 vCPUs (AMD EPYC, Intel Xeon).", "r²SCAN+rVV10 single point on a slab in our DFT code, with a search for lower electronic states, 2 runs (80 to 83 atoms): 193 to 326 s each on 16 vCPUs (AMD EPYC, Intel Xeon).", "optB88-vdW single point on a slab in our DFT code, with a search for lower electronic states, 2 runs (80 to 83 atoms): 49 to 69 s each on 16 vCPUs (AMD EPYC).", "RPBE single point on a slab in our DFT code, with a search for lower electronic states, 2 runs (80 to 83 atoms): 56 to 107 s each on 16 vCPUs (AMD EPYC, Intel Xeon).", "searches for saddles and their ends with a learned potential, and not DFT (83 atoms): 13 s on one shared H100.", "rev-vdW-DF2 force constants of an adsorbate by finite differences in our DFT code (83 atoms): 1,137 s on 16 vCPUs (Intel Xeon)."]}